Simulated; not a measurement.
{"formula": "TaSe3", "space_group": "P2_1/m", "property": "one free layer's structure and bands, and the energy to peel it off the crystal", "method": {"name": "r²SCAN+rVV10", "program": "dft", "known_error": "In our tests its exfoliation energies lay within the wide scatter of measurements for three crystals and 35% under the one measurement for a fourth, and of gapless layers only graphene has been compared, whose work function it put 0.3 eV too low."}, "notes": ["The layer's values leave out spin–orbit coupling.", "The shortest contact between the crystal's layers is Se–Se.", "The layer was relaxed with about 14 Å of vacuum between its images, keeping its symmetry, and wasn't tested for distortions or unstable vibrations. Its cell is converged to about 0.3% by its stress, with any steps made between relaxations in fixed cells.", "The space group and the ground state are the bulk crystal's, as are the sizes of the errors in the later notes, though their warnings about the method hold for the layer too."], "values": {"exfoliation_energy_meV_per_Å2": 24.0, "exfoliation_energy_meV_per_atom": 55, "layer_band_gap_eV": 0.0, "layer_states_at_fermi_level_per_eV_per_atom": 0.15, "layer_work_function_eV": 4.56, "layer_magnetic_order": "none", "layer_thickness_between_outermost_nuclei_Å": 7.89, "layer_strain_when_freed_percent": {"least": -0.2, "greatest": 0.0}, "layer_spacing_in_the_crystal_Å": 9.5, "shortest_contact_between_layers_Å": 3.37}, "structure": {"free_layer": {"layer_group_in_its_standard_setting": "p2_1/m11", "cell": {"a": 3.488, "b": 15.676, "gamma": 90.0}, "columns": ["element", "x", "y", "height_Å"], "atoms": [["Ta", 0.25, 0.0045, -1.952], ["Ta", 0.75, 0.7464, -1.714], ["Ta", 0.75, 0.4147, -1.452], ["Ta", 0.25, 0.5853, 1.452], ["Ta", 0.25, 0.2536, 1.714], ["Ta", 0.75, 0.9955, 1.952], ["Se", 0.75, 0.0128, -3.946], ["Se", 0.25, 0.6592, -3.118], ["Se", 0.25, 0.4862, -3.114], ["Se", 0.25, 0.8444, -2.994], ["Se", 0.25, 0.3274, -2.88], ["Se", 0.75, 0.129, -2.414], ["Se", 0.75, 0.919, -0.522], ["Se", 0.75, 0.5793, -0.519], ["Se", 0.75, 0.2565, -0.262], ["Se", 0.25, 0.7435, 0.262], ["Se", 0.25, 0.4207, 0.519], ["Se", 0.25, 0.081, 0.522], ["Se", 0.25, 0.871, 2.414], ["Se", 0.75, 0.6726, 2.88], ["Se", 0.75, 0.1556, 2.994], ["Se", 0.75, 0.5138, 3.114], ["Se", 0.75, 0.3408, 3.118], ["Se", 0.25, 0.9872, 3.946]], "relaxed_in": "r²SCAN+rVV10"}, "bulk_crystal": {"cell": {"a": 10.074, "b": 3.488, "c": 15.569, "beta": 108.06}, "sites": [["Ta", "2e", 0.0341, 0.25, 0.3823], ["Ta", "2e", 0.3346, 0.25, 0.0396], ["Ta", "2e", 0.3894, 0.25, 0.7056], ["Se", "2e", 0.123, 0.25, 0.5667], ["Se", "2e", 0.4068, 0.25, 0.2244], ["Se", "2e", 0.4623, 0.25, 0.9067], ["Se", "2e", 0.5811, 0.25, 0.4136], ["Se", "2e", 0.7567, 0.25, 0.5852], ["Se", "2e", 0.7762, 0.25, 0.2525], ["Se", "2e", 0.8249, 0.25, 0.0753], ["Se", "2e", 0.8386, 0.25, 0.9249], ["Se", "2e", 0.938, 0.25, 0.7373]], "relaxed_in": "r²SCAN+rVV10", "starting_structure": "a calculated one from the Materials Project"}}, "ground_state": {"method": "r²SCAN+rVV10", "program": "dft", "energy_above_hull_meV_per_atom": 11, "magnetic_order": "none"}, "notes_on_the_results": {"notes": ["The remaining notes are on the crystal's structure and ground state.", "The crystal lies 11 meV per atom above another structure of this formula, one from the Materials Project in space group P2_1/m too but with its atoms arranged differently."]}, "run_times": {"this_property": ["r²SCAN+rVV10 single point, 15 runs (24 atoms): from 29 s (64 k-points, cell with vacuum) to 2.5 min (448 k-points) on 16 vCPUs (AMD EPYC), summing to 19 min.", "r²SCAN+rVV10 relaxation in a fixed cell, 4 runs (24 atoms, 64 k-points, cell with vacuum): from 62 s (5 steps) to 86 s (6 steps) on 16 vCPUs (AMD EPYC), summing to 5.2 min.", "r²SCAN+rVV10 single point with band energies (24 atoms, 64 k-points, bands at 69 k-points, cell with vacuum): 76 s on 16 vCPUs (AMD EPYC).", "Together these used 6.8 vCPU-hours."]}}